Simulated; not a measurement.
{"formula": "SrCa2(PO4)2", "space_group": "R-3m", "property": "refractive index and optical absorption", "method": {"name": "r²SCAN by independent particles, moved to HSE06's gap, without excitons, local fields, phonons or spin–orbit coupling", "program": "dft", "known_error": "In our tests on 54 crystals with direct gaps over 1.2 eV, it missed the refractive index measured below the gap by 3% on average, while Abbe numbers were about a quarter too high, and absorption near the edge was often only half the measured."}, "notes": ["The onsets share the error of HSE06's gap. In our tests on 19 crystals other than halides to which it gave over 6 eV, HSE06 missed the measured gap, mostly an edge of absorption, by 0.65 eV on average, and was usually too narrow.", "Coordinates of k are in the reciprocal axes of the conventional cell.", "The remaining notes are on the crystal's structure and ground state.", "The gap in r²SCAN is typically 20 to 30% too narrow, by our tests."], "values": {"refractive_index_at_long_wavelengths": 1.71, "electronic_permittivity": 2.92, "refractive_index_at_589_nm": 1.72, "refractive_index_at_589_nm_by_polarisation": {"across c": 1.72, "along c": 1.73}, "birefringence_at_long_wavelengths": 0.01, "birefringence_at_589_nm": 0.01, "abbe_number": 74, "onset_of_direct_absorption_at_1_per_μm_eV": 7.78, "onset_above_band_gap_eV": 0.33, "onset_of_direct_absorption_at_10_per_μm_eV": 7.93, "direct_absorption_at_589_nm_per_μm": 0, "efficiency_of_an_ideal_solar_cell_0.5_μm_thick_by_direct_absorption_percent": 0.0}, "structure": {"cell": {"a": 5.281, "c": 19.035}, "sites": [["Sr", "3a", 0, 0, 0], ["Ca", "6c", 0, 0, 0.2051], ["P", "6c", 0, 0, 0.408], ["O", "6c", 0, 0, 0.3272], ["O", "18h", 0.1587, 0.8413, 0.5643]], "relaxed_in": "r²SCAN", "starting_structure": "a calculated one, made by putting other elements into a structure from the Materials Project or the Crystallography Open Database and relaxing it with the learned potential PET-OMat"}, "ground_state": {"method": "r²SCAN", "program": "dft", "energy_above_hull_meV_per_atom": 21, "magnetic_order": "none"}, "notes_on_the_results": {"notes": ["Every transition is moved up by 1.32 eV, which makes the least direct gap 7.45 eV, as in HSE06. That is also its band gap.", "The transition across r²SCAN's least direct gap, at the zone-boundary point k = (0, 0, 1.5), is forbidden or nearly so: its Kane energy 2|p|²/m is under 0.01 eV. The first transition at that point whose mean Kane energy is 1 eV or more lies 0.37 eV higher.", "Direct absorption that is under 1 per μm, but can still matter in a thick piece, begins at the least direct gap of 7.45 eV.", "The polarisations' onsets lie close together: their spread, from where one reaches 1 per μm to where all do, is 0.07 eV.", "Up to 14 eV, the mean ε₂, smoothed by 0.1 eV, has peaks of 3.1 at 9.9 eV, 3.1 at 10.8 eV, 4.1 at 12.6 eV and 2.7 at 13.6 eV."]}, "run_times": {"this_property": ["HSE06 single point with band energies (13 atoms, 36 k-points, bands at 2 k-points): 11 s on 16 vCPUs (AMD EPYC).", "r²SCAN single point with independent-particle optics (13 atoms, 128 k-points, 97 bands, k·p interpolation between the k-points): 36 s on 4 vCPUs (AMD EPYC).", "r²SCAN single point with independent-particle optics (13 atoms, 128 k-points, 1 k-point for the optics, 41 empty bands): 10 s on 4 vCPUs (AMD EPYC).", "Together these used 6.0 vCPU-minutes."]}}